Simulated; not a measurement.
{"formula": "Zn2GaO2N", "space_group": "Cmc2_1", "property": "infrared spectrum", "method": {"name": "r²SCAN, from the harmonic vibrations at Γ and the Born charges", "program": "dft", "known_error": "In our tests of r²SCAN on 200 measured infrared and Raman lines of 41 crystals, half of the frequencies were within 1.6% and nine in ten within 7%, soft ones worst, but no intensity was compared with a measurement."}, "notes": ["By symmetry, the optical modes are 8A2, seen in Raman spectra alone; and 9A1 + 7B1 + 9B2, seen in both Raman and infrared spectra.", "Only a few kinds of bond are examined in naming a mode's motion, so it may also stretch others.", "The lines are at their harmonic, transverse frequencies. Stability away from Γ wasn't calculated. Intensities are areas, averaged over directions and for a mole of the formula as it's written. A relative one has the largest as 100, and is null where symmetry forbids the line. Brackets give the direction of the field that is absorbed. Only the main shares of the kinetic energy are given.", "The remaining notes are on the crystal's structure and ground state.", "The gap of an oxide of Zn, Cd, In or tetravalent Sn in r²SCAN is often half the real one."], "caution": "Some of these results are doubtful; see the notes after them.", "structure": {"cell": {"a": 9.607, "b": 5.59, "c": 5.229}, "sites": [["Zn", "8b", 0.1613, 0.1707, 0], ["Ga", "4a", 0, 0.3443, 0.4941], ["O", "8b", 0.1602, 0.1729, 0.6118], ["N", "4a", 0, 0.3433, 0.1331]], "relaxed_in": "r²SCAN", "starting_structure": "a calculated one from the Alexandria database"}, "values": {"infrared_active_lines": 25, "strongest_line_cm-1": 370, "its_intensity_km_per_mol": 842, "total_intensity_km_per_mol": 3715, "highest_polar_longitudinal_frequency_cm-1": 739, "lines": [{"frequency_cm-1": 106, "symmetry": "A2", "relative_intensity": null, "raman_active": true, "kinetic_energy": "Zn 70%, Ga 17%"}, {"frequency_cm-1": 107, "symmetry": "A1 (∥ c)", "relative_intensity": 0, "raman_active": true, "kinetic_energy": "Zn 69%, Ga 19%"}, {"frequency_cm-1": 147, "symmetry": "B1 (∥ a)", "relative_intensity": 0, "raman_active": true, "kinetic_energy": "Zn 95%"}, {"frequency_cm-1": 150, "symmetry": "A2", "relative_intensity": null, "raman_active": true, "kinetic_energy": "Zn 93%"}, {"frequency_cm-1": 158, "symmetry": "B2 (∥ b)", "relative_intensity": 0, "raman_active": true, "kinetic_energy": "Zn 75%, Ga 18%"}, {"frequency_cm-1": 167, "symmetry": "A2", "relative_intensity": null, "raman_active": true, "kinetic_energy": "Zn 72%, Ga 21%"}, {"frequency_cm-1": 172, "symmetry": "A1 (∥ c)", "relative_intensity": 2, "raman_active": true, "kinetic_energy": "Zn 55%, Ga 39%"}, {"frequency_cm-1": 175, "symmetry": "B2 (∥ b)", "relative_intensity": 0, "raman_active": true, "kinetic_energy": "Zn 63%, Ga 31%"}, {"frequency_cm-1": 200, "symmetry": "B1 (∥ a)", "relative_intensity": 0, "raman_active": true, "kinetic_energy": "Zn 91%"}, {"frequency_cm-1": 204, "symmetry": "A1 (∥ c)", "relative_intensity": 0, "raman_active": true, "kinetic_energy": "Zn 60%, Ga 35%"}, {"frequency_cm-1": 236, "symmetry": "A2", "relative_intensity": null, "raman_active": true, "kinetic_energy": "Ga 49%, Zn 47%"}, {"frequency_cm-1": 237, "symmetry": "B1 (∥ a)", "relative_intensity": 2, "raman_active": true, "kinetic_energy": "Ga 52%, Zn 43%"}, {"frequency_cm-1": 251, "symmetry": "B2 (∥ b)", "relative_intensity": 1, "raman_active": true, "kinetic_energy": "Zn 64%, Ga 33%"}, {"frequency_cm-1": 265, "symmetry": "A1 (∥ c)", "relative_intensity": 0, "raman_active": true, "kinetic_energy": "Ga 50%, Zn 46%"}, {"frequency_cm-1": 307, "symmetry": "B2 (∥ b)", "relative_intensity": 0, "raman_active": true, "kinetic_energy": "Ga 66%, Zn 31%"}, {"frequency_cm-1": 370, "symmetry": "A1 (∥ c)", "relative_intensity": 100, "raman_active": true, "kinetic_energy": "O 85%"}, {"frequency_cm-1": 404, "symmetry": "A2", "relative_intensity": null, "raman_active": true, "kinetic_energy": "O 90%"}, {"frequency_cm-1": 409, "symmetry": "B2 (∥ b)", "relative_intensity": 95, "raman_active": true, "kinetic_energy": "O 84%"}, {"frequency_cm-1": 412, "symmetry": "B1 (∥ a)", "relative_intensity": 52, "raman_active": true, "kinetic_energy": "O 89%"}, {"frequency_cm-1": 430, "symmetry": "B1 (∥ a)", "relative_intensity": 53, "raman_active": true, "kinetic_energy": "O 87%"}, {"frequency_cm-1": 432, "symmetry": "A1 (∥ c)", "relative_intensity": 3, "raman_active": true, "kinetic_energy": "O 85%"}, {"frequency_cm-1": 458, "symmetry": "A2", "relative_intensity": null, "raman_active": true, "kinetic_energy": "O 91%"}, {"frequency_cm-1": 465, "symmetry": "B2 (∥ b)", "relative_intensity": 0, "raman_active": true, "kinetic_energy": "O 95%"}, {"frequency_cm-1": 501, "symmetry": "A2", "relative_intensity": null, "raman_active": true, "kinetic_energy": "O 87%", "motion": "stretches Ga–O"}, {"frequency_cm-1": 514, "symmetry": "B1 (∥ a)", "relative_intensity": 29, "raman_active": true, "kinetic_energy": "O 79%", "motion": "stretches Ga–O"}, {"frequency_cm-1": 526, "symmetry": "B2 (∥ b)", "relative_intensity": 28, "raman_active": true, "kinetic_energy": "O 88%", "motion": "stretches Ga–O"}, {"frequency_cm-1": 555, "symmetry": "A1 (∥ c)", "relative_intensity": 8, "raman_active": true, "kinetic_energy": "O 92%", "motion": "stretches Ga–O"}, {"frequency_cm-1": 574, "symmetry": "A2", "relative_intensity": null, "raman_active": true, "kinetic_energy": "N 82%"}, {"frequency_cm-1": 604, "symmetry": "B1 (∥ a)", "relative_intensity": 2, "raman_active": true, "kinetic_energy": "N 74%, O 22%"}, {"frequency_cm-1": 629, "symmetry": "A1 (∥ c)", "relative_intensity": 19, "raman_active": true, "kinetic_energy": "N 88%", "motion": "stretches Ga–N"}, {"frequency_cm-1": 651, "symmetry": "B2 (∥ b)", "relative_intensity": 19, "raman_active": true, "kinetic_energy": "N 83%", "motion": "stretches Ga–N"}, {"frequency_cm-1": 694, "symmetry": "A1 (∥ c)", "relative_intensity": 24, "raman_active": true, "kinetic_energy": "N 88%", "motion": "stretches Ga–N"}, {"frequency_cm-1": 721, "symmetry": "B2 (∥ b)", "relative_intensity": 2, "raman_active": true, "kinetic_energy": "N 94%", "motion": "stretches Ga–N"}]}, "ground_state": {"method": "r²SCAN", "program": "dft", "energy_above_hull_meV_per_atom": 18, "magnetic_order": "none"}, "notes_on_the_results": {"notes": ["The second strongest line, at 409 cm⁻¹, is 95% as strong as the strongest, so a small error could make them change places.", "The Born charges, as means over directions and each element's atoms, are 2.09 for Zn, 2.67 for Ga, −2.31 for O and −2.24 for N."]}, "run_times": {"this_property": ["r²SCAN DFPT Γ-point phonons, permittivity and Born charges with their ground state (12 atoms, 5×5×5 k-mesh, further k-points of its own for the field's response): 4.1 min on 4 vCPUs (Intel Xeon Platinum 8488C)."]}}